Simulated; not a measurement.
{"formula": "Ag5VS4F2", "space_group": "Amm2", "property": "piezoelectric response", "method": {"name": "r²SCAN, from the Berry phases and stresses of strained cells, the Born charges and the vibrations at Γ, at 0 K", "program": "dft", "known_error": "In our tests of r²SCAN on three crystals like wurtzite, d₃₃ was 2 to 20% from the measured one, and a soft crystal's coefficients, or those whose electrons' and atoms' parts largely cancel, can be much further off."}, "notes": ["The coefficients are the independent ones of one domain, in Voigt's notation, with x along a and y in the plane of a and b. e is for a held strain, and d for a free crystal. Both change sign in the inverted crystal.", "The remaining notes are on the crystal's structure and ground state.", "r²SCAN puts Cu's and Ag's filled d levels too high, so such a compound's gap is typically 0.6 to 1.1 eV too narrow, and can close."], "caution": "Some of these results are doubtful; see the notes after them.", "structure": {"cell": {"a": 6.913, "b": 11.184, "c": 5.92}, "sites": [["Ag", "2a", 0, 0, 0], ["Ag", "8f", 0.2535, 0.1921, 0.4691], ["V", "2b", 0.5, 0, 0.9067], ["S", "4c", 0.2475, 0, 0.6884], ["S", "4e", 0.5, 0.1558, 0.125], ["F", "4d", 0, 0.186, 0.1928]], "relaxed_in": "r²SCAN", "starting_structure": "a calculated one, made by putting other elements into a structure from the Materials Project or the Crystallography Open Database and relaxing it with the learned potential PET-OMat"}, "values": {"largest_longitudinal_e_C_per_m2": 0.72, "largest_longitudinal_d_pC_per_N": null, "largest_shear_d_pC_per_N": null, "size_of_hydrostatic_d_pC_per_N": 5.9, "largest_longitudinal_g_mV_m_per_N": null, "largest_thickness_coupling_k2_percent": 6.1, "largest_shear_thickness_coupling_k2_percent": null, "largest_clamped_film_e31f_C_per_m2": 1.39, "largest_harvesting_figure_GPa": null, "e_C_per_m2": {"e15": -0.63, "e24": 0.45, "e31": -0.31, "e32": 0.05, "e33": -0.47}, "d_pC_per_N": null, "elastic_constants_GPa": {"C11": 72.3, "C12": 49.9, "C13": 45.4, "C22": 83.9, "C23": 59.5, "C33": 70.1, "C44": 15.1, "C55": 2.3, "C66": 2.4}}, "ground_state": {"method": "r²SCAN", "program": "dft", "energy_above_hull_meV_per_atom": 197, "magnetic_order": "none"}, "notes_on_the_results": {"notes": ["Strain coefficients, for a free crystal, as calculated but too unsure to count: d₁₅ = −273, d₂₄ = 29.5, d₃₁ = −4.1, d₃₂ = 14.6 and d₃₃ = −16.4 pC/N.", "The longitudinal e is largest in size along (x, y, z) = (0.73, 0.00, 0.69), at −0.72 C/m². Of that, +0.60 comes from the electrons with the atoms held, and −1.32 from the atoms' shifts.", "A plate's most nearly longitudinal thickness vibration has a coupling k² of up to 6.1%, with the plate's normal along (x, y, z) = (0.70, 0.00, 0.72). Along it, the static permittivity with the cell held is 14.9, and the stiffness against stretching is 61 GPa. A shear thickness vibration's k² is too unsure to count as a result, since a small error in the forces would change it by more than a quarter.", "In a film that its substrate holds in the plane, the transverse coefficient e₃₁,f, which is the charge on its faces for a stretch in the plane, is up to 1.39 C/m² in size, with the film's normal along (x, y, z) = (0.97, 0.00, 0.25). With that normal, e₃₁,f is +1.39 C/m² for a stretch along (x, y, z) = (−0.25, 0.00, 0.97), against +1.02 for one across that. Of the +1.39, −1.19 comes from the electrons with the atoms held, and +2.58 from the atoms' shifts. Its square over the permittivity is too unsure to count as a result, since a small error in the forces would change that by more than a quarter.", "The strain coefficients d are too unsure to count one by one, since together they would change by more than a quarter with C₁₁, C₂₂, … C₆₆ each 1 GPa stiffer and the vibrations stiffer by their likely error. Most of that change comes from the elastic constants. So stiffened, the largest longitudinal d would be 61.7 pC/N, a plate's largest voltage coefficient g would be 331 mV m/N and the largest shear coefficient would be 149 pC/N. The hydrostatic coefficient, which is the polarisation that an equal pressure on all sides gives, is less sensitive, and is 5.9 pC/N in size. For a field along the polar axis, in whichever sense gives the larger result, the least of the three principal strain coefficients is −14.6 pC/N.", "Those oversensitive figures came out as follows: the shear k² 54.2%, e₃₁,f²/ε 9.4 GPa, the largest longitudinal d 110.0 pC/N, a plate's largest g 467.5 mV m/N and the largest shear coefficient 273.2 pC/N."]}, "run_times": {"this_property": ["r²SCAN DFPT Γ-point phonons, permittivity and Born charges with their ground state (12 atoms, 180 k-points, further k-points of its own for the field's response): 2.4 min on 16 vCPUs (AMD EPYC).", "r²SCAN single point with Berry-phase polarisation, 7 runs (12 atoms, 448 k-points): 18 to 40 s each on 16 vCPUs, summing to 2.7 min.", "Together these used 81 vCPU-minutes."]}}